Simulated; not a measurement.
{"formula": "ScTi2NbN4", "space_group": "P2/m", "property": "electric field gradients and quadrupole couplings", "method": {"name": "r²SCAN", "program": "dft", "known_error": "In our tests on 74 crystals, 83 quadrupole couplings of various elements lay typically 10% from the measured ones, and within 25% four times in five, though small ones can be far off."}, "notes": ["The gradients are for atoms at rest. Vzz is the tensor's principal value of largest size. A coupling is the size of eQVzz/h, for the isotope's tabulated quadrupole moment Q (Stone, IAEA, INDC(NDS)-0833, 2021). A site's number counts its element's sites in the structure's order."], "caution": "Some of these results are doubtful; see the notes after them.", "structure": {"cell": {"a": 5.304, "b": 3.057, "c": 5.318, "beta": 109.24}, "sites": [["Sc", "1a", 0, 0, 0], ["Ti", "1e", 0.5, 0.5, 0], ["Ti", "1g", 0.5, 0, 0.5], ["Nb", "1f", 0, 0.5, 0.5], ["N", "2m", 0.2623, 0, 0.7548], ["N", "2n", 0.2618, 0.5, 0.2545]], "relaxed_in": "r²SCAN", "starting_structure": "a calculated one from the Alexandria database"}, "values": {"sites": {"Sc": {"Vzz_1e21_V_per_m2": -0.57, "asymmetry": 0.32, "isotope": "45Sc", "quadrupole_coupling_size_MHz": 3.03, "highest_NQR_line_MHz": 0.643}, "Ti1": {"Vzz_1e21_V_per_m2": 0.7, "asymmetry": 0.41, "isotope": "49Ti", "quadrupole_coupling_size_MHz": 4.21, "highest_NQR_line_MHz": 0.886}, "Ti2": {"Vzz_1e21_V_per_m2": -0.74, "asymmetry": 0.36, "isotope": "49Ti", "quadrupole_coupling_size_MHz": 4.41, "highest_NQR_line_MHz": 0.932}, "Nb": {"Vzz_1e21_V_per_m2": -1.53, "asymmetry": 0.92, "Vzz_axis": "at 23° to its shortest bond (to N)", "isotope": "93Nb", "quadrupole_coupling_size_MHz": 11.8, "highest_NQR_line_MHz": 1.83}, "N1": {"Vzz_1e21_V_per_m2": -0.41, "asymmetry": 0.11, "isotope": "14N", "quadrupole_coupling_size_MHz": 0.204, "highest_NQR_line_MHz": 0.159}, "N2": {"Vzz_1e21_V_per_m2": 0.36, "asymmetry": 0.04, "isotope": "14N", "quadrupole_coupling_size_MHz": 0.177, "highest_NQR_line_MHz": 0.134}}}, "ground_state": {"method": "r²SCAN", "program": "dft", "energy_above_hull_meV_per_atom": 97, "magnetic_order": "none"}, "notes_on_the_results": {"notes": ["At Nb, a coarser mesh of k-points changes the gradient by 19%.", "By Löwdin's projections, Nb's d orbitals hold 3.88 electrons, and dxy + dx²−y² − (dxz + dyz)/2 − dz² is −0.04, with z along the axis of Vzz. These counts move charge from anions to cations, so they compare only between sites with like neighbours, and to about 0.03 electron. A positive imbalance makes Vzz more positive, but uneven p orbitals, which aren't counted, often outweigh it.", "At Sc, Ti1, Ti2, N1 and N2, a coarser mesh of k-points may change the gradient by up to a quarter, or by 0.04 × 10²¹ V/m² where it is small.", "Where the asymmetry is near 1, Vzz's sign and axis say little."]}, "run_times": {"this_property": ["r²SCAN single point with electric field gradients, 2 runs (8 atoms): 10 s (2,448 k-points) and 18 s (4,704 k-points) on 16 vCPUs (AMD EPYC).", "r²SCAN single point (8 atoms, 1,024 k-points): 9 s on 16 vCPUs (AMD EPYC).", "Together these used 9.9 vCPU-minutes."]}}